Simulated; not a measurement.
{"material": "P6₃/mmc Re(10-11) on Pnma Ru₂Si(001)", "family": "joints between two conductors", "design": {"substrate": "Ru2Si", "film": "Re", "fit": 1}, "method": "One abrupt interface between two stoichiometric slabs in vacuum, at 0 K, with the film strained to the substrate. Indices are on the axes of each space group's standard setting. Each crystal was relaxed beforehand in r²SCAN+rVV10 in VASP. The learned potential PET-MAD ranked its faces and endings, and with D3 chose the arrangement, and but for magnetic metals and some other magnets set the film's thinning and inner displacements and each slab's far face, which DFT holds as they are. r²SCAN+rVV10 in our DFT code (PAW, 480 eV, dipole correction) relaxed up to 6 Å on each side of the interface, and the same atoms of each slab alone, for up to three pairs of endings. The values are those of the pair with the highest work of separation less the cost of its two cuts, which is the potential's less what the bare slabs gain in DFT.", "check_against_measurements": {"summary": "The works were compared with published values for 30 pairs. The 6 pairs of solid elements, whose values rest on estimated surface energies, were 0.27 J/m² off (root mean square), but the 24 of a metal on a carbide, nitride or boride, mostly measured as liquid drops and then raised by 28% (the median by which the solid metals' calculated surface energies exceed their liquids' measured surface tensions), were 1.3 J/m² too high on average, and their differences hardly beat predicting none (1.15 against 1.26 J/m²). The work functions of 41 faces, nearly all of elements, were 0.31 eV off, and 0.11 eV too low on average. Works between other compounds, and the distance, are unchecked. About a fifth of the library was added after this comparison: most of its magnets, ordered alloys and semimetals, every crystal of over 24 atoms, and those with Pr, Nd or a noble gas.", "properties": {"work of separation": {"bar": "missed, with an error in a change of 1.18 J/m², against a bar of 0.45 and 1.44 for predicting no change", "least_change_taken_as_resolved": "1.45 J/m²"}, "contact potential": {"bar": "missed, with an error in a change of 0.41 eV, against a bar of 0.30 and 0.82 for predicting no change", "least_change_taken_as_resolved": "0.45 eV"}}}, "warnings": ["Nothing tests how far the two crystals would react in time, or whether this interface could be grown. Other faces, endings or oxygen contents can give very different values."], "substrate": {"formula": "Ru2Si", "space_group": "Pnma", "lattice_lengths_A": [5.26, 4.004, 7.383], "face": "(001)", "cells_in_the_ending": 1, "outer_planes_before_relaxing": "RuSi, Ru at 1.1 Å, Ru at 1.6 Å, RuSi at 2.6 Å", "on_the_relaxed_bare_face": "each element's outermost atom lies at a depth of 0.0 Å for Ru and 0.1 Å for Si", "bare_work_function_eV": 4.69}, "film": {"formula": "Re", "space_group": "P6_3/mmc", "lattice_lengths_A": [2.751, 2.751, 4.448], "face": "(10-11)", "cells_in_the_ending": 1, "outer_planes_before_relaxing": "Re, Re at 0.4 Å, Re at 2.1 Å, Re at 2.5 Å", "note": "The lattice lengths are the unstrained crystal's, and the bare levels the strained film's.", "bare_work_function_eV": 5.12}, "fit": "3 cells of Re(10-11) on 2 of Ru₂Si(001), with [1-10-1] along [1-10], in 42.1 Å² and 84 atoms; the film is strained by +4.3% and −3.0% in the plane and −0.5% along its normal", "values": {"work_of_separation_J_per_m2": 5.67, "shortest_distance_across_A": 2.42, "contact_potential_eV": 0.42}, "standard_errors": {}, "definitions": {"work_of_separation_J_per_m2": "The energy to part the interface into two relaxed slabs, with the film still strained.", "shortest_distance_across_A": "The shortest distance between an atom of the substrate and one of the film.", "contact_potential_eV": "The film's work function less the substrate's, on the bare faces that join."}, "search": ["the learned potential PET-MAD, with D3's dispersion, relaxed 32 placings, and has a work of separation of 5.76 J/m² for this one", "Ru₂Si ends, before relaxing and in one cell of its face, in RuSi, Ru at 1.1 Å, Ru at 1.6 Å, RuSi at 2.6 Å", "Re ends, before relaxing and in one cell of its face, in Re, Re at 0.4 Å, Re at 2.1 Å, Re at 2.5 Å"], "other_endings": [], "bonding": "shortest distance across 2.42 Å (Re–Ru, the film's atom first); contacts within 1.17 times their covalent radii and 0.7 Å of both atoms' shortest: Re–Ru 38.0 per nm² at 2.42–3.21 Å, Re–Si 14.2 per nm² at 2.49–2.78 Å", "structure": {"cell_A": [[4.004, 5.26, 0.0], [-4.004, 5.26, 0.0], [0.0, 0.0, 40.32]], "symbols": "Ru Si Ru Ru Si Ru Ru Si Ru Ru Si Ru Ru Si Ru Ru Si Ru Ru Si Ru Ru Si Ru Ru Si Ru Ru Si Ru Ru Si Ru Ru Si Ru Ru Si Ru Ru Si Ru Ru Si Ru Ru Si Ru Re Re Re Re Re Re Re Re Re Re Re Re Re Re Re Re Re Re Re Re Re Re Re Re Re Re Re Re Re Re Re Re Re Re Re Re", "substrate_atoms": 48, "positions_from_the_learned_potential_A": [[3.0, 4.01, 7.38], [-1.0, 6.8, 7.49], [1.0, 5.18, 8.15], [1.0, 2.48, 8.65], [-1.0, 8.88, 9.66], [-1.0, 6.13, 9.83], [1.0, 4.38, 10.71], [1.0, 1.58, 11.01], [-1.0, 7.97, 11.88], [-1.0, 5.33, 12.41], [1.0, 4.21, 13.26], [1.0, 1.75, 13.49], [-1.0, 8.77, 14.46], [-1.0, 6.31, 14.7], [1.0, 5.19, 15.55], [1.0, 2.56, 16.02], [-0.95, 8.95, 16.98], [-0.99, 6.1, 17.16], [1.0, 4.32, 18.08], [1.0, 1.67, 18.18], [-0.98, 7.9, 19.26], [-0.78, 5.24, 20.03], [1.0, 3.64, 20.31], [-3.01, 6.51, 20.52], [-1.0, 4.01, 7.38], [-1.0, 1.54, 7.49], [-3.0, 5.18, 8.15], [1.0, 7.74, 8.65], [-1.0, 3.62, 9.66], [3.0, 6.13, 9.83], [-3.0, 4.38, 10.71], [1.0, 6.84, 11.01], [-1.0, 2.71, 11.88], [3.0, 5.33, 12.41], [-3.0, 4.21, 13.26], [1.0, 7.01, 13.49], [-1.0, 3.51, 14.46], [3.0, 6.31, 14.7], [-3.0, 5.19, 15.55], [1.0, 7.83, 16.12], [-1.05, 3.69, 16.98], [2.99, 6.1, 17.16], [-3.0, 4.52, 18.26], [1.0, 6.73, 18.31], [-1.03, 2.63, 19.26], [2.78, 5.25, 20.03], [-2.99, 4.15, 20.53], [1.0, 7.06, 20.74], [1.01, 4.58, 32.94], [1.02, 7.5, 32.66], [-0.32, 5.83, 31.0], [-0.32, 8.67, 30.64], [1.02, 6.98, 28.86], [-2.99, 4.58, 28.52], [-0.32, 8.2, 26.79], [1.02, 5.71, 26.42], [-2.97, 4.32, 24.92], [-0.34, 6.79, 24.34], [1.01, 5.12, 22.42], [0.97, 8.35, 22.78], [-0.32, 9.84, 32.94], [-0.32, 2.23, 32.66], [2.35, 5.83, 31.0], [-1.65, 3.41, 30.64], [-0.32, 1.72, 28.86], [-0.32, 4.58, 28.52], [-1.65, 2.94, 26.79], [-0.36, 0.58, 26.47], [-0.33, 4.05, 24.62], [2.35, 6.81, 24.33], [3.64, 5.4, 22.58], [-0.49, 2.81, 22.15], [-1.65, 4.58, 32.94], [-1.65, 7.5, 32.66], [-2.99, 5.83, 31.0], [1.02, 3.41, 30.64], [-1.65, 6.98, 28.86], [2.35, 4.58, 28.52], [1.02, 2.95, 26.75], [-1.62, 5.85, 26.48], [2.37, 4.04, 24.6], [1.01, 1.75, 24.25], [-1.63, 5.38, 22.59], [-1.52, 8.05, 22.14]], "relaxed_positions_A": [[3.0, 4.01, 7.38], [-1.0, 6.8, 7.49], [1.0, 5.18, 8.15], [1.0, 2.48, 8.65], [-1.0, 8.88, 9.66], [-1.0, 6.13, 9.83], [1.0, 4.38, 10.71], [1.0, 1.58, 11.01], [-1.0, 7.97, 11.88], [-1.0, 5.33, 12.41], [1.0, 4.21, 13.26], [1.0, 1.75, 13.49], [-1.0, 8.77, 14.46], [-1.0, 6.31, 14.7], [1.0, 5.19, 15.55], [1.0, 2.59, 16.04], [-0.95, 8.94, 17.01], [-0.98, 6.11, 17.14], [1.0, 4.35, 18.11], [1.0, 1.64, 18.19], [-0.97, 7.88, 19.31], [-0.77, 5.22, 20.14], [1.0, 3.56, 20.32], [-3.0, 6.45, 20.55], [-1.0, 4.01, 7.38], [-1.0, 1.54, 7.49], [-3.0, 5.18, 8.15], [1.0, 7.74, 8.65], [-1.0, 3.62, 9.66], [3.0, 6.13, 9.83], [-3.0, 4.38, 10.71], [1.0, 6.84, 11.01], [-1.0, 2.71, 11.88], [3.0, 5.33, 12.41], [-3.0, 4.21, 13.26], [1.0, 7.01, 13.49], [-1.0, 3.51, 14.46], [3.0, 6.31, 14.7], [-3.0, 5.19, 15.55], [1.0, 7.85, 16.1], [-1.05, 3.68, 17.01], [2.99, 6.11, 17.14], [-3.0, 4.49, 18.27], [1.0, 6.78, 18.29], [-1.03, 2.62, 19.31], [2.78, 5.22, 20.14], [-3.0, 4.07, 20.56], [1.0, 7.01, 20.79], [1.0, 4.5, 33.01], [1.01, 7.41, 32.72], [-0.33, 5.75, 31.06], [-0.33, 8.59, 30.7], [1.0, 6.9, 28.93], [-3.0, 4.5, 28.59], [-0.34, 8.15, 26.83], [1.0, 5.65, 26.48], [-3.0, 4.25, 24.97], [-0.35, 6.74, 24.37], [1.0, 5.02, 22.43], [1.0, 8.3, 22.83], [-0.33, 9.76, 33.01], [-0.33, 2.15, 32.72], [2.34, 5.75, 31.06], [-1.66, 3.33, 30.7], [-0.33, 1.64, 28.93], [-0.33, 4.5, 28.59], [-1.66, 2.89, 26.83], [-0.37, 0.53, 26.51], [-0.36, 3.98, 24.64], [2.35, 6.74, 24.37], [3.63, 5.37, 22.6], [-0.47, 2.77, 22.21], [-1.66, 4.5, 33.01], [-1.66, 7.41, 32.72], [-3.0, 5.75, 31.06], [1.0, 3.33, 30.7], [-1.66, 6.9, 28.93], [2.34, 4.5, 28.59], [1.01, 2.89, 26.78], [-1.63, 5.79, 26.51], [2.37, 3.98, 24.64], [1.0, 1.69, 24.31], [-1.62, 5.37, 22.6], [-1.53, 8.03, 22.2]], "largest_force_eV_per_A": 0.061}, "run_times": ["structure search with the learned potential PET-MAD and D3 (84 atoms): 112 s on 16 vCPUs (Intel Xeon).", "r²SCAN+rVV10 relaxation of a slab in our DFT code, 3 runs (36 to 84 atoms): 102 to 447 s each on 16 vCPUs (Intel Xeon).", "r²SCAN+rVV10 single point of a slab in our DFT code, 3 runs (36 to 84 atoms): 77 to 431 s each on 16 vCPUs (Intel Xeon)."]}